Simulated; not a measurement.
{"formula": "Ti3V3Sn2", "space_group": "R32", "property": "magnetic moments under pressure", "method": {"name": "r²SCAN, from cells of slightly less and more volume with the shape and atoms relaxed, at 0 K", "program": "dft", "known_error": "In our tests of r²SCAN on three strongly magnetic metals, the net moment's fall with pressure was within 12% of the measured one in two of them, but three times too small in YFe₂, and in 29 crystals whose d ln m/d ln V was 1 or more, another meta-GGA found no magnetic order in half, and typically differed by a factor of two in the rest."}, "notes": ["r²SCAN can give V, Cr or Mn moments that are too large, or that the real metal lacks, and may then make it far too soft. In one test, on ten metals in which a third or more of the atoms were of those elements and had at least 1 μB, three bulk moduli were 24 to 43% below the measured ones, and the rest within 18%.", "The values leave out spin–orbit coupling.", "The remaining notes are on the crystal's structure and ground state.", "r²SCAN can give a metal moments that are too large, or that the real one lacks, and can choose the wrong order.", "r²SCAN's large moments on V made several metals' volumes over 5% too large in our tests."], "caution": "The crystal's structure or ground state is in some doubt; see the notes after the results.", "values": {"log_moment_slope_with_log_volume": 2.04, "hydrostatic_bulk_modulus_GPa": 117}, "structure": {"cell": {"a": 7.318, "c": 8.754}, "sites": [["Ti", "9d", 0.254, 0, 0], ["V", "9e", 0.7411, 0, 0.5], ["Sn", "6c", 0, 0, 0.255]], "relaxed_in": "r²SCAN", "starting_structure": "a calculated one from the Open Quantum Materials Database"}, "ground_state": {"method": "r²SCAN", "program": "dft", "energy_above_hull_meV_per_atom": 102, "magnetic_order": "antiferromagnetic"}, "notes_on_the_results": {"notes": ["With 2% less and more volume (steps of 0.02 in ln V), and the shape and atoms relaxed, in the same magnetic order, the pressure changes by +2.45 and −2.24 GPa, which is a bulk modulus of 117 GPa. Each 1% of volume changes a by 0.32% and c by 0.36%.", "The integral of the spin density's size, which is 1.01 μB per atom, changes by −4.11% when squeezed and by +4.05% when stretched, so d ln m/d ln V is 2.04.", "The remaining notes are on the crystal's structure and ground state.", "In its magnetic order, a distortion shifts atoms by up to 0.05 Å, which is averaged out in the structure that is given."]}, "run_times": {"this_property": ["r²SCAN relaxation in a fixed cell, 7 runs (32 atoms, 200 k-points, spin-polarised): from 90 s (3 steps) to 8.2 min (4 steps) on 16 vCPUs, summing to 35 min."]}}